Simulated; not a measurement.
{"property": "capture of carriers at a defect's level", "host": "bixbyite In₂O₃", "formula": "In2O3", "space_group": "Ia-3", "defect": "Ti on a site of In next to Zn on a site of In", "symbol": "Ti_In–Zn_In", "level": "(+1/0)", "lies_on": "site 2 of In's 2 kinds (6 O at a mean 2.19 Å in the crystal) and site 2 of In's 2 kinds (6 O at a mean 2.19 Å in the crystal)", "series": ["Capture at the levels of Ti_In–Zn_In in bixbyite In₂O₃", "Capture at the (+1/0) level of Ti_In in bixbyite In₂O₃, alone and with a neighbouring defect", "Capture at the (+1/0) level of Zn_In in bixbyite In₂O₃, alone and with a neighbouring defect"], "method": "Every value is calculated by DFT, and not measured, in our plane-wave PAW DFT code. Each is under its method's name: the screened hybrid HSE06; DD-r²SCAN, which is r²SCAN with a share of 1/ε∞ = 0.232 of unscreened exact exchange; the middle-range hybrid HISS; or plain r²SCAN, whose gap is too narrow. The cell has 160 sites, on r²SCAN's lattice, with one mean-value k-point and smooth cutoffs centred on 510 eV (HSE06 and HISS) and 540 eV (DD-r²SCAN and r²SCAN). Each charge's start came from a search of many sites, shapes and spins in r²SCAN and HSE06, on an earlier build. HSE06 relaxed those starts. To find two states that a downhill path joins, one charge's structure is then given the other charge and relaxed. Each method relaxed both states at those spins, and followed each along the line through the minima, with closed shells kept unpolarised. Lower electronic states were searched for at both minima's structures, and not at the other points. The points take a looser SCF tolerance than the default, which moved a test's energy by under 0.2 meV. Where the carrier leaves its orbital on the defect, the difference of the two curves is extended as a straight line. Levels have Kumagai and Oba's correction (Phys. Rev. B 89, 195205), and count from that method's own band edges. The ions beyond the cell are added, as a second vibration that a point charge displaces, to the relaxation energies, Huang–Rhys factors, light, barriers and cross-sections. Cross-sections follow Alkauskas, Yan and Van de Walle (Phys. Rev. B 90, 075202), on each method's anharmonic curves. All take HSE06's electron–phonon coupling with the bands within 26 meV of the edge, uncorrected for the cell's charge, and a point charge's Sommerfeld factor at HSE06's harmonic mean mass. That analysis is by our own code. There is no spin–orbit coupling, dispersion term, vibrational entropy or narrowing of the gap by vibrations.", "lab_check": {"result": "This kind missed most of the marks that were set before it was compared with measurements. Only its levels passed. The figures are HSE06's, mostly for Si, Ge and GaN, and no gate oxide or silicon nitride was checked.", "levels": "Passed in HSE06 and DD-r²SCAN, and missed in the other two. 55 of 57 were found, and missed by 0.13 eV on average (10% of the gap), and by up to 0.67. DD-r²SCAN's missed by 0.13, HISS's by 0.18 and r²SCAN's by 0.28. Differences within a host missed by 0.14 eV, which is 90% of their mean size, though those over 0.2 eV had the right sign in 93% of pairs. The only three in oxides (Ga₂O₃ and ZnO) were all about 0.4 eV too shallow (34 to 71% of their depth). HSE06's gaps of GaN and AlN are 8% too narrow, and the other hybrids' 5 to 16% too wide. Oxides' gaps may be further off.", "relaxation_energies": "Missed. 20 were too large by 0.17 eV on average (53% of the measured mean), as an offset and not a factor, and the other hybrids' were larger still. In GaN about 0.07 eV of that comes from how the measured ones are defined. Changes within a host were good to 28%, and those over 0.1 eV had the right sign in 96% of pairs. Ten phonon energies were 37% too low, largely as they leave out the ions beyond the cell.", "light": "Missed. All 16 energies were too low, by 0.45 eV on average (17%; DD-r²SCAN's missed by 12% and HISS's by 11%) and by up to 1.3 in ZnO, though changes over 0.2 eV within a host all had the right sign. Ten widths in GaN were within 11% on average, but their order was unreliable.", "cross_sections": "Missed badly. 30 of 44 got a value. The 16 that release under three times their relaxation energy were off by a median factor of 10, and by up to 10⁵. The other 14 were off by a median factor of about 6,000, and by up to 10¹⁰ or more, nearly all too low, as were all 7 at attractive centres.", "barriers": "Missed. The cross-sections' own had a value for only 11, which missed by 0.02 eV on average, or as much as their size. Of the 16 classical barriers on the curves, 8 were under 0.1 eV, and the rest were 0.12 to 2.3 eV. So a high barrier or a small cross-section here doesn't show that the real capture is slow."}, "known_error": "A random sample, of 69 levels of 25 defects, was repeated in HSE06 in a cell about twice as large, at one k-point. In gaps over 2 eV the levels moved by 0.3% of the gap on average, the relaxation energies by 1.5% of their mean and the barriers by 5% of theirs. In narrower gaps those were 1.3%, 7% and 27%, the last mostly in a few cases. Cross-sections typically moved under twofold, but at worst by over 10⁵ (in Ge). By the later, fuller set of those repeats, about one in nine distances between the minima, and one in seven Huang–Rhys factors, moved by 10% or more. Searching 26 crossings in all coordinates changed their barriers by about 20% of their mean, and lowered 5 by over 0.1 eV. In a small cell, VASP's HSE06 repeated 172 sums of the two relaxation energies to 0.3% of their mean in the wider gaps, and to 0.5% in the narrower. In one more it ended in another electronic state, and was 55% higher. A barrier that rests on an extended curve is rough. Searching 61 defects again, with three times the random moves, found a lower state at 7 of their 183 stable charges (4%).", "definitions": "Q is the mass-weighted distance along the straight line from the higher charge's minimum (x = 0) to the lower's (x = 1). A charge's relaxation energy is its energy at the other's structure above its own minimum. Its phonon energy is from the cell's curvature along Q about that minimum, and its Huang–Rhys factor counts the phonons in its relaxation. A barrier on the curves is the least classical energy at which the two states meet, with the carrier at its band's edge. Tunnelling or a crossing off the line can make a real activation energy far lower, and a repulsive centre's field adds to it. Marcus's is (released − λ)²/4λ, for the mean relaxation energy λ, where the two are within twofold. A capture is inverted if it releases more than the final charge's relaxation energy. Light's energies are vertical ones, between the level and that band's edge. They're given where they lie in the gap and both charges keep the carrier on the defect, and don't show that it glows. A width is at half height, for a Gaussian. It takes one vibration along the line for all those in the cell, and so is narrower than they would give wherever soft and stiff ones both take part. A cross-section is for direct capture by many phonons alone, into one final structure, and is the coefficient over √(3kT/m), with the density-of-states mass. It leaves out capture through excited or hydrogen-like states, other vibrations, Auger capture and light, so a real one can be far larger. The carrier is taken to be in its band, though many oxides trap holes by themselves. A host's atom between the sites, with an empty site beside it, has sometimes just swung aside by about 1 Å, with its bonds whole. A small v is a vacancy.", "notes_with_values_in_HSE06_unless_they_name_another_method": ["In this host HSE06 traps a hole with no defect, about 0.12 eV from its band's edge. So a defect binds one only by as much as its level is deeper than that.", "Some of these results are doubtful; see the notes after them."], "band_gap_eV": {"HSE06": 2.6, "DD-r²SCAN": 3.52, "HISS": 3.55, "r²SCAN": 1.67}, "level_above_valence_band_eV": {"HSE06": 0.63, "DD-r²SCAN": 1.18, "HISS": 1.14, "r²SCAN": 0.19}, "distance_between_the_minima_u½Å": {"HSE06": 3.23, "DD-r²SCAN": 3.39, "HISS": 3.49, "r²SCAN": 1.33}, "longest_move_of_an_atom_Å": {"HSE06": 0.27, "DD-r²SCAN": 0.27, "HISS": 0.27, "r²SCAN": 0.11}, "part_of_each_relaxation_energy_from_ions_beyond_the_cell_eV": 0.22, "states": [{"charge": 1, "net_spin_μB": 1, "structure_in_HSE06": "One Ti lies on a 6-fold site of In, with 6 O at 1.88 to 2.16 Å. One Zn lies on a 6-fold site of In, with 5 O at 1.98 to 2.43 Å. Those two atoms are 3.28 Å apart.", "relaxation_is_a_rough_one_from_an_extended_curve_in": "r²SCAN", "relaxation_energy_eV": {"HSE06": 0.72, "DD-r²SCAN": 0.95, "HISS": 1.15, "r²SCAN": 0.42}, "phonon_energy_meV": {"HSE06": 25, "DD-r²SCAN": 27, "HISS": 27, "r²SCAN": 31}, "Huang_Rhys_factor": {"HSE06": 23.0, "DD-r²SCAN": 30.0, "HISS": 37.0, "r²SCAN": 9.7}}, {"charge": 0, "net_spin_μB": 0, "structure_in_HSE06": "One Ti lies on a 6-fold site of In, with 6 O at 1.86 to 2.15 Å. One Zn lies on a 6-fold site of In, with 6 O at 2.02 to 2.57 Å. Those two atoms are 3.39 Å apart.", "relaxation_energy_eV": {"HSE06": 1.16, "DD-r²SCAN": 1.25, "HISS": 1.34, "r²SCAN": 0.49}, "phonon_energy_meV": {"HSE06": 29, "DD-r²SCAN": 29, "HISS": 29, "r²SCAN": 35}, "Huang_Rhys_factor": {"HSE06": 36.0, "DD-r²SCAN": 39.0, "HISS": 41.0, "r²SCAN": 11.0}}], "electron_capture": {"reaction": "Ti_In–Zn_In(+1) + e⁻ → Ti_In–Zn_In(0)", "centre": "attractive", "energy_released_eV": {"HSE06": 1.97, "DD-r²SCAN": 2.34, "HISS": 2.41, "r²SCAN": 1.48}, "Marcus's_barrier_eV": {"HSE06": 0.28, "DD-r²SCAN": 0.35, "HISS": 0.27, "r²SCAN": 0.57}, "emitted_light_eV": {"HSE06": 0.81, "DD-r²SCAN": 1.08, "HISS": 1.07, "r²SCAN": 0.99}, "its_width_at_0_K_eV": {"HSE06": 0.48, "DD-r²SCAN": 0.49, "HISS": 0.5, "r²SCAN": 0.38}, "absorbed_light_that_frees_the_carrier_eV": {"DD-r²SCAN": 3.28}, "doubts_on_the_cross_section": "An attractive centre often captures much faster through its hydrogen-like states.", "direct_multiphonon_cross_section_at_300_K_cm²": {"HSE06": 1.9e-17, "DD-r²SCAN": 1.3e-18, "HISS": 1.7e-18}, "its_range_among_the_hybrids_in_decades": 1.2, "in_HSE06": {"coupling_eV_per_u½Å": 0.012, "coupling_taken_at": "Ti_In–Zn_In(+1)", "Sommerfeld_factor_at_300_K": 7.3, "coefficient_at_300_K_cm³_per_s": 4.8e-10, "cross_section_cm²": {"150 K": 7.2e-18, "450 K": 3.7e-17}, "its_activation_energy_near_300_K_eV": 0.04}}, "hole_capture": {"reaction": "Ti_In–Zn_In(0) + h⁺ → Ti_In–Zn_In(+1)", "centre": "neutral", "energy_released_eV": {"HSE06": 0.63, "DD-r²SCAN": 1.18, "HISS": 1.14, "r²SCAN": 0.19}, "barrier_rests_on_an_extended_curve_in": "HSE06, DD-r²SCAN, HISS and r²SCAN", "barrier_on_the_curves_eV": {"HSE06": 0.01, "DD-r²SCAN": 0.01, "HISS": 0.0, "r²SCAN": 0.03}, "Marcus's_barrier_eV": {"HSE06": 0.03, "DD-r²SCAN": 0.0, "HISS": 0.0, "r²SCAN": 0.04}, "emitted_light_eV": {"DD-r²SCAN": 0.24}, "absorbed_light_that_frees_the_carrier_eV": {"HSE06": 1.79, "DD-r²SCAN": 2.44, "HISS": 2.47, "r²SCAN": 0.68}, "doubts_on_the_cross_section": "A value over 8.5e-15 cm² passes what s-wave scattering allows at 300 K, so it only shows that the capture is very fast.", "direct_multiphonon_cross_section_at_300_K_cm²": {"HSE06": 1.9e-14, "DD-r²SCAN": 2.5e-14, "HISS": 2.5e-14}, "its_range_among_the_hybrids_in_decades": 0.1, "in_HSE06": {"coupling_eV_per_u½Å": 0.019, "coupling_taken_at": "Ti_In–Zn_In(+1)", "Sommerfeld_factor_at_300_K": 1.0, "coefficient_at_300_K_cm³_per_s": 9.9e-08, "cross_section_cm²": {"150 K": 2.9e-14, "450 K": 1.4e-14}, "its_activation_energy_near_300_K_eV": -0.02}}, "agreement_between_methods": {"the_level_lies": {"in the gap's lower half": "HSE06, DD-r²SCAN, HISS and r²SCAN"}, "the_lower_barrier_on_the_curves_is": {"the hole's": "HSE06, DD-r²SCAN, HISS and r²SCAN"}, "the_electron's_capture_is": {"inverted": "HSE06, DD-r²SCAN, HISS and r²SCAN"}, "the_hole's_capture_is": {"not inverted": "HSE06, HISS and r²SCAN", "inverted": "DD-r²SCAN"}, "range_of_λ_among_the_hybrids_as_percent_of_its_mean": 27}, "atoms_in_HSE06": {"orbital_that_takes_the_carrier": "By Löwdin's projections at x = 0.5 and one k-point, which can make like atoms differ, it has 63% on O10 (mostly p), 8% on O11 (mostly p) and 5% on O5 (mostly p), and 4% on the half of the atoms that is furthest from the defect.", "bonds_and_near_distances_that_change_most_Å_from_+1_to_0": ["O10–Zn1 2.683 → 2.249", "O10–In2 2.264 → 2.143", "O4–Zn1 1.979 → 2.089", "In1–O10 2.265 → 2.157", "O12–In3 2.175 → 2.257", "O11–In4 2.295 → 2.223"], "columns": "atom | place at x = 0, in Å from the defect's middle | move to x = 1, in Å | moments at x = 0 and 1, in μB | Bader charges likewise", "nearest_atoms": ["Ti1 | 1.08 1.23 -0.07 | -0.03 -0.03 0.02 | 0.00 0.00 | 2.42 2.42", "Zn1 | -1.08 -1.23 0.07 | -0.12 -0.09 0.08 | 0.01 0.00 | 1.36 1.38", "O1 | 0.51 0.11 1.33 | 0.02 0.01 0.04 | 0.00 0.00 | -1.26 -1.25", "O2 | 2.49 0.39 -1.09 | -0.01 -0.01 0.01 | 0.00 0.00 | -1.30 -1.30", "O3 | 2.49 2.15 0.92 | 0.01 0.00 0.00 | 0.00 0.00 | -1.30 -1.31", "O4 | -0.11 -0.10 -1.23 | -0.03 -0.01 0.06 | 0.00 0.00 | -1.31 -1.31", "O5 | -2.13 -2.41 -1.18 | 0.01 0.01 -0.11 | 0.03 0.00 | -1.29 -1.31", "O6 | 0.41 2.49 -1.50 | -0.02 0.00 -0.01 | 0.00 0.00 | -1.31 -1.32", "O7 | 0.09 -2.73 1.01 | 0.09 -0.02 0.00 | 0.02 0.00 | -1.29 -1.30", "O8 | -2.42 0.14 1.01 | -0.02 0.10 0.01 | 0.02 0.00 | -1.29 -1.30", "O9 | -0.14 2.62 1.06 | 0.00 0.00 -0.01 | 0.00 0.00 | -1.32 -1.32", "O10 | -2.79 -2.61 1.62 | 0.20 0.10 -0.14 | 0.78 0.00 | -0.82 -1.31", "In1 | -3.37 -3.90 -0.15 | 0.04 0.09 0.07 | 0.00 0.00 | 1.98 1.97", "In2 | -1.09 -3.85 2.44 | -0.06 0.08 -0.02 | 0.01 0.00 | 1.98 1.97", "In3 | -3.70 -0.85 2.48 | 0.05 -0.12 -0.05 | 0.00 0.00 | 1.98 1.97", "O11 | -4.75 -2.49 3.39 | -0.06 0.01 0.04 | 0.09 0.00 | -1.28 -1.31", "O12 | -4.89 0.29 3.90 | 0.02 -0.02 -0.03 | 0.00 0.00 | -1.31 -1.31", "In4 | -6.23 -1.28 4.67 | 0.01 0.00 0.00 | 0.00 0.00 | 1.97 1.97"]}, "curves_in_HSE06": {"columns": "x | Q in u½Å | the cell's energy in eV above its own minimum, of Ti_In–Zn_In(+1) | of Ti_In–Zn_In(0). Brackets mark a point that the curve leaves out, as one charge's electrons are changing their state there or before it, and a dash one that wasn't obtained.", "points": ["-1.69 | -5.46 | 2.604 | (5.944)", "-1.25 | -4.05 | 1.405 | 4.394", "-0.84 | -2.70 | 0.610 | 3.015", "-0.44 | -1.41 | 0.162 | 1.891", "0.00 | 0.00 | 0.000 | 0.938", "0.25 | 0.81 | 0.047 | 0.537", "0.50 | 1.61 | 0.173 | 0.244", "0.75 | 2.42 | 0.343 | 0.063", "1.00 | 3.23 | (0.501) | 0.000", "1.38 | 4.44 | (0.754) | 0.157", "1.73 | 5.57 | (1.247) | 0.635", "2.04 | 6.59 | – | 1.454", "2.33 | 7.52 | – | 2.678"]}, "host_crystal": {"primitive_cell_Å": ["5.0785 5.0785 5.0785", "5.0785 -5.0785 -5.0785", "-5.0785 5.0785 -5.0785"], "supercell_matrix": [[-1, 1, 0], [-1, -1, -2], [-1, -2, -1]], "nearest_image_Å": 14.4, "means_over_directions_in_r²SCAN": {"optical_permittivity": 4.31, "static_permittivity": 10.5, "mean_longitudinal_optical_phonon_meV": 70}, "masses_of_one_band_and_valley_in_HSE06": {"electron": {"density_of_states": 0.22, "harmonic_mean": 0.22}, "hole": {"density_of_states": 5.0, "harmonic_mean": 4.4}}}, "notes_on_the_results": {"notes_with_values_in_HSE06_unless_they_name_another_method": ["The search for starts, in HSE06 or r²SCAN, met a state well under its own lowest Ti_In–Zn_In(+1), at this charge or another, in which the host had rearranged further or another defect had formed. That state wasn't taken as a start.", "This Ti_In–Zn_In(0) lies 0.05 eV above the lowest that was found at that charge, which lies on site 1 of In's 2 kinds (6 O at a mean 2.18 Å in the crystal) and site 2 of In's 2 kinds (6 O at a mean 2.19 Å in the crystal). The level between the two charges' lowest states, which needs a change of site, is at 0.59 eV from the valence band's edge.", "In HSE06 and DD-r²SCAN the carrier changes its orbital on the defect between the minima. The curves keep to one orbital, so barriers beyond that change are less sure.", "In HISS the curves leave out one or more points at or between the minima, from where the energy or slope breaks from their trend, so barriers beyond that are less sure.", "In r²SCAN an atom ended over 0.25 Å from its start, so the values are for another structure than HSE06's."]}, "run_times": ["HSE06 relaxation and search for lower electronic states in our DFT code, 3 runs (160 atoms): 29 to 38 s each on one H100.", "HSE06 in our DFT code: both charges' relaxations, the points of both curves, and the searches for lower electronic states (160 atoms): 236 s on one H100.", "HSE06 relaxation of the perfect supercell, and band edges in the primitive cell, in our DFT code (160 atoms): 18 s on one H200.", "HSE06 electron–phonon couplings with the band edges in our DFT code (160 atoms): 244 s on one H100.", "DD-r²SCAN in our DFT code: both charges' relaxations, the points of both curves, and the searches for lower electronic states (160 atoms): 287 s on one H100.", "DD-r²SCAN relaxation of the perfect supercell, and band edges in the primitive cell, in our DFT code (160 atoms): 17 s on one H100.", "HISS in our DFT code: both charges' relaxations, the points of both curves, and the searches for lower electronic states (160 atoms): 334 s on one H100.", "HISS relaxation of the perfect supercell, and band edges in the primitive cell, in our DFT code (160 atoms): 38 s on one H200.", "r²SCAN in our DFT code: both charges' relaxations, the points of both curves, and the searches for lower electronic states (160 atoms): 1,153 s on 32 vCPUs (AMD EPYC 9755).", "r²SCAN relaxation of the perfect supercell, and band edges in the primitive cell, in our DFT code (160 atoms): 28 s on 32 vCPUs (AMD EPYC)."]}